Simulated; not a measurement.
{"formula": "SrRhCu", "space_group": "Imma", "property": "optical response and colour of a metal", "method": {"name": "r²SCAN", "program": "dft", "known_error": "In our tests on 21 metals, its reflectance near 633 nm missed the measured one by 4 percentage points in the median, but by 19 to 28 in copper, TiN and AuAl₂, and in an earlier test by 38 in VN."}, "notes": ["The spectrum is that of independent particles, without local fields or spin–orbit coupling. The free electrons' damping isn't calculated, but taken as 0.1 eV. The transitions between bands are smeared by 0.1 eV, and their lifetimes, which would smooth peaks and dips, are left out.", "A reflectance is a flat surface's at normal incidence, and the colour is that of its mirror reflection in daylight. They and ε are means over polarisations. The film is free-standing and has that mean ε, and the sunlight is AM1.5G. The sphere is far smaller than the wavelength, and a value for a range is a mean over photon energy.", "r²SCAN puts the filled d bands of Cu too high, so any transitions from them begin too low, in a true metal by some tenths of an eV.", "The lowest plasmon is taken as the first energy at which ε₁ rises through zero with an ε₂ under 2, or under 5 if that zero is sharp. The strongest peak of energy loss can lie far higher. Over 8 eV ε₁ often grazes zero, so the plasmon can be many eV wide, and another zero could have counted. Its energy hasn't been tested against measurement."], "structure": {"cell": {"a": 5.273, "b": 5.582, "c": 7.54}, "sites": [["Sr", "4e", 0, 0.25, 0.6274], ["Rh", "4a", 0, 0, 0], ["Cu", "4c", 0.25, 0.25, 0.25]], "relaxed_in": "r²SCAN", "starting_structure": "a calculated one from the Alexandria database"}, "values": {"unscreened_plasma_energy_of_free_electrons_eV": 3.19, "least_unscreened_plasma_energy_over_polarisations_eV": 2.71, "polarisation_of_plasmon_and_onset": "along b", "lowest_plasmon_eV": 21.22, "interband_onset_eV": null, "reflectance_percent": {"450 nm": 52, "550 nm": 58, "633 nm": 58, "650 nm": 58}, "permittivity_at_633_nm": {"ε1": -3.0, "ε2": 19}, "interband_ε2": {"0.5 eV": 45, "0.75 eV": 38, "1 eV": 26, "1.25 eV": 27, "1.5 eV": 30, "2 eV": 18, "3 eV": 9.6, "5 eV": 5.8}, "plasmonic_quality_−ε1/ε2_at_633_nm": 0.16, "colour_CIELAB": {"L*": 80, "a*": -3, "b*": 5, "C*": 5}, "sunlight_absorbed_by_an_opaque_piece_percent": 42, "daylight_through_a_10_nm_film_percent": 25, "width_of_hyperbolic_range_eV": 0.0, "absorption_of_a_small_sphere_in_water_um2_per_um3": {"400 to 700 nm": 20, "700 to 1350 nm": 4.5}, "mean_interband_ε2_from_800_to_2500_nm": 33}, "ground_state": {"method": "r²SCAN", "program": "dft", "energy_above_hull_meV_per_atom": 15, "magnetic_order": "none"}, "notes_on_the_results": {"notes": ["The free electrons' plasma energy is 3.19 eV (2.7 along a, 3.8 along b and 3.0 along c). The plasmon is given for light polarised along b, where the crystal conducts best. That polarisation's ε₁ first rises through zero at 7.82 eV, but with an ε₂ of 2.2 that is too damped to count as a plasmon. With such a loss a zero counts only if its width is under a fifth of its energy, and this one's width is 3.03 eV. The lowest zero that is sharp, or has little loss, is the plasmon at 21.22 eV. By axis, the lowest plasmons are: 7.97 eV (a zero at 0.44 eV is too damped) along a, none under 8 eV (a zero at 7.82 eV is too damped) along b and none under 8 eV (a zero at 0.45 eV is too damped) along c.", "Up to 8 eV, the mean ε₂ of the transitions between bands has a local peak of 32 at 1.4 eV. For light polarised along b, the ε₂ of the transitions between bands is already over 1 at 0.3 eV, the lowest energy that is looked at, so no onset is given. A clear window, in which it stays under 1 just above the plasmon, is looked for only where the plasmon lies under 5 eV.", "At 633 nm, by axis, ε is 4.3 + 20i along a, −8.3 + 15i along b and −5.0 + 23i along c. Depending on the polarisation, it reflects 50% along a, 62% along b and 60% along c, a contrast of 12 points.", "The absorption of a small sphere of it in water has no strong, clear peak between 0.5 and 5 eV, but rises to 86 μm² per μm³ by 5 eV. The sphere's plasmon needs ε₁ near −3.5 and a small ε₂.", "From 0.44 eV to 2.35 eV, ε₁ is negative for one polarisation and positive for another, and that is the widest of several such stretches. But to count as hyperbolic it has to be larger in size than ε₂ in both, and no such range is 0.05 eV wide. Within that stretch it comes nearest at 0.97 eV, where ε is 8.7 + 20i along a, −15 + 35i along b and 9.7 + 31i along c."]}, "run_times": {"this_property": ["r²SCAN single point with independent-particle optics (6 atoms, 8×8×8 k-mesh, 53 empty bands, k·p interpolation between the k-points): 22 min on 4 vCPUs (AMD EPYC)."]}}